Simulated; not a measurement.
{"formula": "LiNiPO4", "space_group": "Pnma", "property": "the optical frequencies, with the atoms that move in each", "method": {"name": "lattice dynamics at Γ, starting from the crystal as relaxed in r²SCAN+D3", "program": "our DFT code", "run_in": "r²SCAN+D3", "as_run": ["Our DFT code calculated the vibrations at Γ from displacements in r²SCAN+D3, for the relaxed crystal, in its magnetic order."], "in_general": "The harmonic frequencies at the zone centre of the primitive cell are calculated in the ground state's own method and magnetic order, for a metal or an insulator. They leave out the longitudinal shift, anharmonicity and the rest of the zone, so they can't show that a crystal is stable. Against 15 or more crystals' measurements, r²SCAN's and HSE06's highest frequency was typically 2 or 3% off, more if soft. Our DFT code gives the force constants, or VASP the forces on displaced atoms, from which our own scripts take them. The scripts impose the crystal's symmetry and the acoustic sum rule, and find the modes."}, "notes": ["Our DFT code calculated the vibrations at Γ from displacements in r²SCAN+D3, for the relaxed crystal, in its magnetic order."], "structure": {"cell": {"a": 9.959, "b": 5.814, "c": 4.652}, "sites": [["Li", "4a", 0, 0, 0], ["Ni", "4c", 0.2258, 0.25, 0.4839], ["P", "4c", 0.4067, 0.25, 0.9174], ["O", "4c", 0.0505, 0.25, 0.7046], ["O", "4c", 0.4027, 0.25, 0.2441], ["O", "8d", 0.1655, 0.5404, 0.2754]], "relaxed_in": "r²SCAN+D3", "starting_structure": "a measured one from the Crystallography Open Database"}, "values": {"lowest_optical_vibration_at_Γ_in_cm⁻¹": 117, "highest_vibration_at_Γ_without_the_longitudinal_shift_in_cm⁻¹": 1139}, "notes_on_the_results": {"notes": ["Optical vibrations at Γ in cm⁻¹, each with the element that has the largest share of its kinetic energy: 117 (54% Ni), 124 (61% Ni), 129 (44% O), 165 (54% O), 174 (70% Ni), 178 (62% Ni), 186 (45% O), 190 (71% O), 195 (47% O), 198 (81% Ni), 202 (60% Ni), 203 (86% O), 203 (51% Li), 208 (92% Ni), 224 (57% Li), 229 (41% O), 236 (48% Li), 246 (45% O), 256 (48% O), 258 (59% O), 261 (89% Li), 263 (64% O), 264 (85% O), 266 (32% Li), 267 (65% Li), 267 (57% O), 280 (52% Li), 293 (40% O), 303 (58% O), 312 (93% O), 313 (53% Ni), 313 (36% Ni), 314 (71% Li), 328 (93% O), 330 (89% O), 333 (46% O), 335 (78% O), 358 (85% O), 362 (90% O), 365 (53% Li), 377 (52% Li), 425 (97% O), 444 (96% O), 453 (93% O), 456 (56% O), 462 (76% Li), 465 (95% O), 468 (55% O), 470 (98% O), 500 (92% O), 508 (72% Li), 520 (92% O), 523 (73% Li), 535 (63% O), 538 (60% O), 567 (64% O), 570 (79% O), 571 (77% O), 581 (82% O), 583 (82% O), 589 (79% O), 632 (77% O), 635 (64% O), 648 (67% O), 649 (79% O), 931 (98% O), 933 (99% O), 937 (98% O), 937 (98% O), 941 (60% O), 948 (58% O), 963 (58% O), 972 (57% O), 1006 (59% O), 1015 (59% O), 1022 (61% O), 1076 (58% O), 1076 (57% O), 1091 (58% O), 1100 (55% O), 1139 (56% O). In a polar crystal these are the transverse frequencies.", "Each element's frequency in cm⁻¹, if one of its atoms moved in every primitive cell, all in step, with the other atoms held, as a root mean square over sites and directions: Li 376, Ni 236, P 734 and O 599. The root mean square of all the frequencies at Γ, with the three acoustic ones as zero, is 557 cm⁻¹."]}, "run_times": {"this_calculation": ["Our DFT code, r²SCAN+D3 finite-difference Γ-point phonons with their ground state (28 atoms, 36 k-points, spin-polarised): 20 min on 16 vCPUs (AMD EPYC)."]}}